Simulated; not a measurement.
{"formula": "As4Se3", "space_group": "R-3m", "property": "surface energy and work function", "of": {"face": "(0 0 0 1)", "terminations": ["As, with As at 1.31 Å beneath it as cut", "Se, with As at 1.46 Å beneath it as cut"]}, "method": {"name": "r²SCAN+rVV10 on a slab", "program": "dft", "known_error": "In our r²SCAN tests, work functions were 0.2 eV too low on average and up to 0.7 (37 faces of 16 crystals), and five elements' mean surface energies within 21% of measurement; compounds' are untested."}, "notes": ["The surface stress is rough: in our test on one face of a metal, it went from 0.8 to 1.9 N/m with the mesh and the thickness.", "Layers, chains or molecules can stay where the learned potential left them, with forces under the limit, so the outer atoms' moves are unsure.", "The cut breaks no bond between nearest neighbours.", "The slab's two sides differ, so its energy and stress are their means, and any pair of numbers is in the order of the terminations.", "The slab is bare and stoichiometric. A learned potential (PET-OMat) chose its cut and starting positions, from which r²SCAN+rVV10 relaxed it, with its middle held. A reconstruction may have been missed, and no other thickness was tried."], "caution": "Some of these results are doubtful; see the notes after them.", "structure": {"cell": {"a": 3.752, "c": 39.502}, "sites": [["As", "6c", 0, 0, 0.1501], ["As", "6c", 0, 0, 0.2891], ["Se", "3a", 0, 0, 0], ["Se", "6c", 0, 0, 0.4146]], "relaxed_in": "r²SCAN+rVV10", "starting_structure": "a calculated one from the Alexandria database", "slab": {"atoms": 7, "thickness_A": 13.2, "surface_cell": {"a": 3.75, "b": 3.75, "gamma": 120.0}}}, "values": {"mean_surface_energy_J_per_m2": 0.18, "cleavage_energy_meV_per_A2": 22.8, "work_function_eV": null, "mean_tensile_surface_stress_averaged_over_directions_N_per_m": 0.8, "outer_atoms_move_out_from_slab_middle_A": [{"As": 0.09}, {"Se": 0.0}]}, "ground_state": {"method": "r²SCAN+rVV10", "program": "dft", "energy_above_hull_meV_per_atom": 34, "magnetic_order": "none"}, "notes_on_the_results": {"notes": ["The crystal has next to no gap, but the slab has one of 0.50 eV, and its Fermi level is taken at the middle of that. So its levels are unreliable, and aren't given as values.", "The remaining notes are on the crystal's structure and ground state.", "Another structure of this formula, one from the Materials Project in space group Pnma, made of separate As₄Se₃ molecules, lies 14 meV per atom below the crystal.", "The ground state's bands, in r²SCAN+rVV10, touch or overlap only slightly, and that functional can close a real gap."]}, "run_times": {"this_property": ["The learned potential PET-OMat, first guess at the structure, which DFT may not use (7 atoms): 8 s on 4 vCPUs (AMD EPYC).", "The learned potential PET-OMat, screening and relaxations of candidate slabs (at most 128 atoms, 15 faces): 5.3 min on 16 vCPUs (AMD EPYC).", "r²SCAN+rVV10 relaxation in a fixed cell (7 atoms, 100 k-points, cell with vacuum, 6 steps): 10 s on 16 vCPUs (AMD EPYC).", "r²SCAN+rVV10 single point (7 atoms, 225 k-points, cell with vacuum): 16 s on 4 vCPUs (AMD EPYC).", "r²SCAN+rVV10 single point (7 atoms, 1,125 k-points): 15 s on 16 vCPUs (AMD EPYC).", "r²SCAN+rVV10 single point with band energies (7 atoms, 225 k-points, bands at 16 k-points, cell with vacuum): 22 s on 4 vCPUs (AMD EPYC).", "Together these used 95 vCPU-minutes."]}}